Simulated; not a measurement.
{"formula": "Sr5ZrTi4O15", "space_group": "P4/mmm", "property": "effective masses", "method": {"name": "r²SCAN without spin–orbit coupling or phonons, as the bare bands' conductivity masses, averaged over each edge's carriers at 300 K", "program": "The DFT code and BoltzTraP2 26.3.1", "known_error": "In our tests against HSE06 with spin–orbit coupling, r²SCAN's mean masses were 8% off for the electrons of 12 semiconductors and 13% off for the holes of nine, which were mostly too light."}, "notes": ["A carrier's mass is the harmonic mean over directions.", "The distance to the next band is the least at one k-point, among the states within 0.1 eV of the edge.", "Values are capped at 50 mₑ. A heavier mass is only rough, and the interpolation's noise can make it far too light.", "The calculated cell is nearly 5 copies of a smaller one. That folds the bands, so the next band can be the same one, brought from another wavevector.", "The remaining notes are on the crystal's structure and ground state.", "The gap in r²SCAN is typically 20 to 30% too narrow, by our tests."], "caution": "The crystal's structure or ground state is in some doubt; see the notes after the results.", "values": {"electron_mass_mₑ": 0.7, "electron_masses_by_direction_mₑ": {"in the ab plane": 0.47, "along c": "over 50"}, "electron_density_of_states_mass_mₑ": 1.3, "effective_density_of_conduction_states_at_300_K_per_cm3": 3.5e+19, "distance_to_the_next_conduction_band_eV": 0.02, "hole_mass_mₑ": 2.5, "hole_masses_by_direction_mₑ": {"in the ab plane": 2.1, "along c": 4.3}, "hole_density_of_states_mass_mₑ": 5.9, "effective_density_of_valence_states_at_300_K_per_cm3": 3.6e+20, "distance_to_the_next_valence_band_eV": 0.0}, "structure": {"cell": {"a": 3.969, "c": 19.724}, "sites": [["Sr", "1a", 0, 0, 0], ["Sr", "2g", 0, 0, 0.1958], ["Sr", "2g", 0, 0, 0.3911], ["Zr", "1d", 0.5, 0.5, 0.5], ["Ti", "2h", 0.5, 0.5, 0.0982], ["Ti", "2h", 0.5, 0.5, 0.2949], ["O", "1c", 0.5, 0.5, 0], ["O", "2e", 0, 0.5, 0.5], ["O", "2h", 0.5, 0.5, 0.1962], ["O", "2h", 0.5, 0.5, 0.3923], ["O", "4i", 0, 0.5, 0.0981], ["O", "4i", 0, 0.5, 0.2947]], "relaxed_in": "r²SCAN", "starting_structure": "a calculated one from the Materials Project"}, "ground_state": {"method": "r²SCAN", "program": "dft", "energy_above_hull_meV_per_atom": 29, "magnetic_order": "none"}, "notes_on_the_results": {"notes": ["Electrons: 0.47 mₑ in the ab plane and over 490 along c, with a harmonic mean of 0.70. Their density-of-states mass, with all bands and valleys, is 1.26 mₑ. At the edge's own wavevector, the next band lies 0.03 eV higher. Among the states within 0.1 eV of the edge, that vertical distance falls to about 0.02 eV.", "Two bands meet at the valence top, to within 5 meV.", "The remaining notes are on the crystal's structure and ground state.", "Another structure of this formula, one from the Materials Project in space group R-3m, lies 14 meV per atom below the crystal."]}, "run_times": {"this_property": ["r²SCAN single point with band energies, 5 runs (25 atoms, 32 k-points): from 11 s (bands at 40 k-points) to 30 s (bands at 320 k-points) on 16 vCPUs (AMD EPYC), summing to 1.7 min.", "r²SCAN single point with band energies (25 atoms, 32 k-points, bands at 1 k-point): 11 s on 4 vCPUs (AMD EPYC).", "BoltzTraP2, band interpolation and Boltzmann transport (25 atoms, 15 bands, 431 irreducible k-points): 5 s on 4 vCPUs (AMD EPYC).", "Together these used 28 vCPU-minutes."]}}